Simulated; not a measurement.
{"formula": "Pd4Ga3Al", "space_group": "R3", "property": "relaxed structure and formation energy", "method": {"name": "r²SCAN", "program": "dft", "known_error": "On alloys and other crystals with few anions or none in our tests, it missed measured formation enthalpies by 0.05 eV per atom and volumes by 1.5% on average. Its competing phases and elements may have used any of our builds. Put on one zero, their energies agreed within 0.13 meV per atom in nine of ten, but about one magnetic run in fifty ended in another state."}, "notes": ["A learned potential took the relaxation's first steps, and DFT finished it. No distortion of lower symmetry was looked for, except any that an order of spins or orbitals brings, so the crystal may be unstable against one.", "The hull is built from a list of measured and predicted phases of these elements, in the same method. Most of those were relaxed by a learned potential and then loosely by DFT, which in a few left the potential's cell as it was.", "In our tests the cohesive energies of 22 transition metals missed by 0.4 eV per atom on average, and a compound carries its elements' errors in proportion.", "The states at the Fermi level are averaged over about 0.1 eV.", "A label such as Pd1 counts that element's sites, in the structure's order.", "The formation energy is relative to fcc Pd (ferromagnetic in r²SCAN, unlike the real metal; the moments lower that metal by about 10 meV per Pd atom), α-Ga and fcc Al.", "Our list of phases has no other structure of this formula, so none was compared."], "values": {"formation_energy_eV_per_atom": -0.722, "energy_above_hull_meV_per_atom": 2, "cohesive_energy_eV_per_atom": 4.29, "band_gap_eV": 0.0, "states_at_fermi_level_per_eV_per_atom": 0.26, "unenhanced_sommerfeld_coefficient_mJ_per_K2_per_mol_of_atoms": 0.61, "density_g_per_cm3": 9.38, "volume_Å3_per_atom": 14.64, "magnetic_order": "none", "dimensions_of_bonding": 3, "is_polar": true, "nearest_neighbours_Å": {"Pd–Al": 2.54, "Pd–Ga": 2.55}, "neighbours": {"Pd1": "1 Al at 2.54 Å, 6 Ga (3 at 2.56 and 3 at 2.71 Å) and 6 Pd (3 at 3.00 and 3 at 3.01 Å)", "Pd2": "5 Ga at 2.55 to 2.69 Å, 2 Al at 2.58 and 2.69 Å and 6 Pd (1 at 3.00 and 5 at 3.01 Å)", "Ga": "7 Pd at 2.55 to 2.71 Å, 2 Al at 3.02 Å and 4 Ga (2 at 3.02 and 2 at 3.06 Å)", "Al": "7 Pd (1 at 2.54, 3 at 2.58 and 3 at 2.69 Å) and 6 Ga at 3.02 Å"}, "lowest_mixture_of_other_formulas": [{"formula": "PdGa", "space_group": "P2_13", "share_of_atoms": 0.75, "formation_energy_eV_per_atom": -0.656, "structure_is_from": "the Materials Project"}, {"formula": "PdAl", "space_group": "P2_13", "share_of_atoms": 0.25, "formation_energy_eV_per_atom": -0.926, "structure_is_from": "the Materials Project"}], "energy_above_that_mixture_meV_per_atom": 2}, "structure": {"cell": {"a": 6.919, "c": 8.475}, "sites": [["Pd", "3a", 0, 0, 0], ["Pd", "9b", 0.0255, 0.7626, 0.4759], ["Ga", "9b", 0.1017, 0.3932, 0.9096], ["Al", "3a", 0, 0, 0.7008]], "relaxed_in": "r²SCAN", "before_relaxation": {"source": "a calculated one from the Open Quantum Materials Database", "space_group": "R3", "cell": {"a": 6.996, "c": 8.565}, "sites": [["Pd", "3a", 0, 0, 0], ["Pd", "9b", 0.0268, 0.7636, 0.4766], ["Ga", "9b", 0.1027, 0.394, 0.9098], ["Al", "3a", 0, 0, 0.7011]]}}, "notes_on_the_results": {"notes": ["The relaxed crystal is itself among the listed phases, one from OQMD.", "No lower state came from starting with parallel spins.", "Its electrons could fill whole bands, but these overlap the next by at least 1.58 eV."]}, "run_times": {"relaxation_and_ground_state": ["The learned potential PET-MAD, first guess at the structure, which DFT may not use (8 atoms): 14 s on 4 vCPUs (Intel Xeon).", "r²SCAN single point, 5 runs (8 atoms): from 7 s (250 k-points, light settings) to 29 s (686 k-points) on 4 vCPUs (AMD EPYC), summing to 74 s.", "r²SCAN relaxation (8 atoms, 432 k-points, 5 steps): 9 s on 16 vCPUs (AMD EPYC).", "r²SCAN single point with band energies (8 atoms, 432 k-points, bands at 342 k-points): 16 s on 16 vCPUs (AMD EPYC).", "Together these used 13 vCPU-minutes."]}}